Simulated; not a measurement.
{"formula": "CuFeCrO4", "space_group": "P4_122", "property": "refractive index and optical absorption", "method": {"name": "r²SCAN+U by independent particles, moved to HSE06's gap, without excitons, local fields, phonons or spin–orbit coupling", "program": "dft", "known_error": "We have no test on magnets, and in our tests on 54 other crystals with direct gaps over 1.2 eV, it missed the refractive index measured below the gap by 3% on average."}, "notes": ["HSE06 can hold up moments and open a false gap in a compound that is really a metal, as many with one d electron or a mixed valence are.", "The onsets share the error of HSE06's gap. In our tests on 44 magnetic insulators of 3d metals, HSE06 missed the measured gap, mostly an edge of absorption, by 0.7 eV on average, and was usually too wide.", "The remaining notes are on the crystal's structure and ground state.", "r²SCAN binds monovalent Cu in oxides too weakly against divalent Cu and the metal, by about 0.1 eV for each Cu atom in our test against measurement. So it makes Cu₂O unstable against CuO and Cu, though the real one is stable.", "r²SCAN+U can choose the wrong magnetic order, or give one to a crystal that really has none."], "caution": "Some of these results are doubtful; see the notes after them.", "values": {"refractive_index_at_long_wavelengths": 2.14, "electronic_permittivity": 4.58, "refractive_index_at_589_nm": 2.2, "refractive_index_at_589_nm_by_polarisation": {"across c": 2.24, "along c": 2.12}, "birefringence_at_long_wavelengths": 0.11, "birefringence_at_589_nm": 0.12, "abbe_number": 25, "onset_of_direct_absorption_at_1_per_μm_eV": 3.65, "onset_above_band_gap_eV": 0.51, "onset_of_direct_absorption_at_10_per_μm_eV": 4.81, "direct_absorption_at_589_nm_per_μm": 0, "efficiency_of_an_ideal_solar_cell_0.5_μm_thick_by_direct_absorption_percent": 1.0}, "structure": {"cell": {"a": 5.796, "c": 8.633}, "sites": [["Cu", "4a", 0, 0.246, 0], ["Fe", "4c", 0.252, 0.252, 0.375], ["Cr", "4b", 0.5, 0.2459, 0], ["O", "8d", 0.0204, 0.254, 0.7397], ["O", "8d", 0.2543, 0.4851, 0.9856]], "relaxed_in": "r²SCAN+U (U = 2.5 eV on Fe and 1 eV on Cr)", "starting_structure": "a calculated one from the Open Quantum Materials Database"}, "ground_state": {"method": "r²SCAN+U", "program": "dft", "energy_above_hull_meV_per_atom": 39, "magnetic_order": "ferrimagnetic"}, "notes_on_the_results": {"notes": ["Every transition is moved up by 2.67 eV, which makes the least direct gap 3.18 eV, as in HSE06. The band gap in HSE06 is 3.15 eV, and without phonons nothing is absorbed between the two.", "The transition across r²SCAN+U's least direct gap, at M, is forbidden or nearly so: its Kane energy 2|p|²/m is under 0.01 eV. The first transition at that point whose mean Kane energy is 1 eV or more lies 2.98 eV higher.", "Direct absorption that is under 1 per μm, but can still matter in a thick piece, begins at the least direct gap of 3.18 eV.", "The polarisations' onsets lie close together: their spread, from where one reaches 1 per μm to where all do, is 0.02 eV.", "Up to 10 eV, the mean ε₂, smoothed by 0.1 eV, has 5 peaks, of which the lowest in energy and the most prominent are 0.15 at 3.8 eV, 5.5 at 5.3 eV, 5.1 at 6.4 eV and 5.7 at 9.2 eV.", "Sunlight (AM1.5G) offers 1.2 mA/cm² above the band gap of 3.15 eV, of which a film 500 nm thick on a mirror, with no reflection at its front, absorbs 0.4. With only the radiative loss of a perfect absorber with that gap, a film's efficiency would be 1.0%. That is as uncertain as the absorption near the edge.", "The shift exceeds the gap that it corrects, so the strength of the absorption near the edge is uncertain. Where that absorption is strong, the index is uncertain too, even at long wavelengths. In a magnet one shift for all transitions is crude, and those within an ion's own shell, which colour many such crystals, are missing.", "The remaining notes are on the crystal's structure and ground state.", "The crystal has moments on Cu, which has no U, and in our tests on such compounds the gap in r²SCAN+U was typically a third of HSE06's."]}, "run_times": {"this_property": ["HSE06 single point (28 atoms, 32 k-points, spin-polarised): 1.7 min on 16 vCPUs (Intel Xeon).", "r²SCAN+U single point with independent-particle optics (28 atoms, 150 k-points, 75-point k-mesh for the optics, 258 bands, k·p interpolation between the k-points, spin-polarised): 71 s on 16 vCPUs (AMD EPYC).", "r²SCAN+U single point with independent-particle optics (28 atoms, 150 k-points, 1 k-point for the optics, 75 empty bands, spin-polarised): 2.0 min on 16 vCPUs (Intel Xeon).", "Together these used 78 vCPU-minutes."]}}